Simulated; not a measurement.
{"formula": "K2Be(SO4)2·2H2O", "space_group": "P2_1/c", "property": "band gap", "method": {"name": "HSE06, without phonons or spin–orbit coupling, but for the values that name the coupling", "program": "dft"}, "notes": ["Coordinates of k are in the reciprocal axes of the conventional cell."], "structure": {"cell": {"a": 11.109, "b": 11.551, "c": 7.281, "beta": 95.92}, "sites": [["K", "4e", 0.0917, 0.2413, 0.4771], ["K", "4e", 0.3891, 0.0982, 0.8227], ["Be", "4e", 0.233, 0.583, 0.9097], ["H", "4e", 0.0892, 0.5171, 0.6968], ["H", "4e", 0.1883, 0.5854, 0.5951], ["H", "4e", 0.2948, 0.7293, 0.3868], ["H", "4e", 0.4074, 0.6869, 0.9631], ["S", "4e", 0.1259, 0.5531, 0.2473], ["S", "4e", 0.3663, 0.1134, 0.3299], ["O", "4e", 0.01, 0.5948, 0.3059], ["O", "4e", 0.1294, 0.0732, 0.7414], ["O", "4e", 0.1353, 0.6039, 0.059], ["O", "4e", 0.1497, 0.5801, 0.711], ["O", "4e", 0.229, 0.5966, 0.3752], ["O", "4e", 0.269, 0.1867, 0.2406], ["O", "4e", 0.3101, 0.0312, 0.4611], ["O", "4e", 0.3251, 0.6906, 0.8963], ["O", "4e", 0.4254, 0.0458, 0.1954], ["O", "4e", 0.4521, 0.1852, 0.4491]], "relaxed_in": "r²SCAN", "starting_structure": "a calculated one from the Materials Project"}, "values": {"band_gap_eV": 7.23, "gap_type": "direct", "valence_top_at": "Γ", "conduction_bottom_at": "Γ", "least_direct_gap_eV": 7.23, "band_gap_with_spin_orbit_eV": 7.23}, "ground_state": {"method": "r²SCAN", "program": "dft", "energy_above_hull_meV_per_atom": 0, "band_gap_eV": 6.06, "magnetic_order": "none"}, "notes_on_the_results": {"notes": ["The valence bands are as high at the zone-boundary point k = (0.5, 0, 0), to within 0.01 eV.", "Spin–orbit coupling doesn't change the gap in r²SCAN on this structure, and so is taken not to change HSE06's."], "on_the_method": {"known_error": "In our tests on 19 crystals other than halides to which it gave over 6 eV, HSE06 missed the measured gap, mostly an edge of absorption, by 0.65 eV on average, and was usually too narrow."}}, "run_times": {"this_property": ["HSE06 single point with band energies (76 atoms, 6 k-points, bands at 6 k-points): 41 s on 32 vCPUs (AMD EPYC).", "r²SCAN+SOC single point with band energies (76 atoms, 12 k-points, with a search for the band edges over many further k-points): 64 s on 16 vCPUs (AMD EPYC).", "Together these used 39 vCPU-minutes.", "Of these, the runs added for a study of the band edges with spin–orbit coupling (methods run: r²SCAN+SOC) used 17 vCPU-minutes.", "A calculation may also rest on runs that weren't added for it."]}}